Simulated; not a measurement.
{"formula": "Cu3Sn4", "space_group": "R-3m", "property": "Mössbauer parameters", "of": {"nucleus": "119Sn"}, "method": {"name": "r²SCAN", "program": "dft", "known_error": "In our tests its isomer shifts missed 27 measured ones by 0.12 mm/s on average, and its splittings were typically a quarter off, and too large for tin(II)."}, "notes": ["The parameters are for atoms at rest. Velocities are for the γ ray of 23.87 keV. The splitting has the sign of eQVzz, for the excited level's tabulated quadrupole moment Q of −132 mb (Stone, IAEA, INDC(NDS)-0833, 2021). A site's number counts its element's sites in the structure's order.", "The isomer shift is against CaSnO₃ or SnO₂, from the density at the nucleus by a straight line that is fitted to the measured shifts of 27 sites. How well it ranks similar crystals hasn't been tested.", "Spin–orbit coupling is left out, which can move the gradients at and beside Sn. In our tests it moved some heavy elements' by next to nothing, and Bi's in Bi₂Se₃ by over half.", "The remaining notes are on the crystal's structure and ground state.", "r²SCAN puts grey tin, the reference for Sn, about 0.1 eV per atom too far below white tin, the metal (against the real difference in Mehl et al., arXiv:2010.07168). So a metal's formation energy can be about 0.1 eV too high for each Sn atom, as our fit to measured intermetallics also finds, with a wide scatter. That changes its energy above the hull only where elemental Sn is a competing phase."], "structure": {"cell": {"a": 4.292, "c": 26.399}, "sites": [["Cu", "3a", 0, 0, 0], ["Cu", "6c", 0, 0, 0.0946], ["Sn", "6c", 0, 0, 0.2015], ["Sn", "6c", 0, 0, 0.3788]], "relaxed_in": "r²SCAN", "starting_structure": "a calculated one from the Alexandria database"}, "values": {"sites": {"Sn1": {"isomer_shift_mm_per_s": 2.25, "quadrupole_splitting_mm_per_s": -0.4, "Vzz_1e21_V_per_m2": 4.85, "asymmetry": 0.01, "Vzz_axis": "along c (towards a neighbouring Cu)"}, "Sn2": {"isomer_shift_mm_per_s": 2.27, "quadrupole_splitting_mm_per_s": -0.71, "Vzz_1e21_V_per_m2": 8.57, "asymmetry": 0.02, "Vzz_axis": "along c"}}, "mean_isomer_shift_mm_per_s": 2.26}, "ground_state": {"method": "r²SCAN", "program": "dft", "energy_above_hull_meV_per_atom": 57, "magnetic_order": "none"}, "notes_on_the_results": {"notes": ["By Löwdin's projections, Sn1's valence shell holds 1.56 s and 2.69 p electrons, of which the p orbital along the axis of Vzz holds 0.87 electrons, and the two across it 0.91 each on average; Sn2's valence shell holds 1.63 s and 2.76 p electrons, of which the p orbital along the axis of Vzz holds 0.82 electrons, and the two across it 0.97 each on average. These counts move charge from anions to cations, so they compare only between sites with like neighbours, and to about 0.03 electron. In our tests an imbalance of under 0.2 electron followed the gradient poorly. In a few test crystals an s electron was worth about +3.6 mm/s of shift, and a p electron −0.4.", "The remaining notes are on the crystal's structure and ground state.", "The crystal's relaxation began in space group C2/m with 7 atoms in the primitive cell, and ended within 0.03 Å of the higher symmetry of space group R-3m."]}, "run_times": {"this_property": ["r²SCAN single point with electric field gradients, 2 runs (7 atoms): 12 s (1,575 k-points) and 26 s (2,888 k-points) on 16 vCPUs (AMD EPYC).", "r²SCAN single point (7 atoms, 720 k-points): 10 s on 16 vCPUs (AMD EPYC).", "Together these used 13 vCPU-minutes."]}}